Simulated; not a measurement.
{"step": "CH2C* → CHC* + H*", "face": "Ru(10-15)", "about": "Part of a network of reactions for the thermal atomic layer deposition of Ru on itself. The slab was cut from the crystal at rev-vdW-DF2's lattice (a = 2.711, c = 4.276 Å), and is 7.2 Å thick, with its lowest 50% of atoms held. It has narrow (0001) terraces, between steps of both close-packed sorts. In rev-vdW-DF2's tests of this slab with Cl, CO and an adatom, a finer k-mesh than the energies' moved an energy of adsorption by up to 0.01 eV (0.6%), a wider cell (where the site was the same) by 0.01 eV (0.6%), and more held layers by 0.13 eV (7.0%), where the percentages are of those energies' mean size.", "method": "Plane-wave PAW DFT in our DFT code. rev-vdW-DF2 made the structures and vibrations, from starts that learned potentials proposed, and r²SCAN+rVV10, optB88-vdW and RPBE are single points on those structures. optB88-vdW is close kin to rev-vdW-DF2, so their agreement shows little, and RPBE has no dispersion, so it binds large fragments too weakly. A star marks what is adsorbed. Each fragment is alone in its cell on a clean face, where a film that grows is crowded and rough. Energies are electronic, with no zero-point energy unless they say so. The slab is Ru80, with its lowest 40 atoms held, in a cell of 1.35 nm² by 22.5 Å, with a dipole correction. Its k-mesh is 2×2 shifted for structures and 3×3 for energies, which are extrapolated from a Gaussian smearing of 0.2 eV. Each energy had a search for lower electronic states. rev-vdW-DF2's also tested for a magnet, and the other methods have spin only where it found one. Wavenumbers are with the slab held still, so by the reduced mass the stretch of a bond to one of its atoms is too low, by up to about half where that atom is much the lighter. Reactants and products are each at their lowest found, and apart, from runs that aren't among those timed here. Atoms count as bonded within 1.22 times the sum of their covalent radii plus 0.1 Å, and hollows of different stacking aren't told apart.", "search": "The learned potential PET-MAD began 18 scans and 40 guesses with the bonds half made, and refined the lowest, which it also tried at 24 other places. Another learned potential climbed from 32 copies of the lowest tops. DFT tried 2 of the lowest paths, and a lower one may exist. Moves between sites and conformers are taken to be faster than the step. One calculator jumped between all these structures, which is the likely cause of any warning on its trajectory's energy.", "known_errors": ["Against 15 barriers of small molecules on Ru, Rh, Ir and NiAl, derived from measurements (three are those of functionals that match molecular beams, one of them RPBE), the mean absolute error was 0.41 eV (46% of the mean size) in rev-vdW-DF2, 0.50 (55%) in r²SCAN+rVV10, 0.35 (39%) in optB88-vdW and 0.16 (18%) in RPBE. On average rev-vdW-DF2 put the 7 from the gas 0.56 eV (77%) too low, the 5 splittings on the surface 0.29 eV (31%) too low and the 3 recombinations 0.28 eV (22%) too high. In rev-vdW-DF2, 29 differences between them of over 0.2 eV (0.87 on average) were 58% off, and 86% had the right sign. So rev-vdW-DF2 missed our pass mark (0.2 eV and 25%, with differences under 50% off and 85% right in sign). RPBE met it. Trends between faces are barely tested. No measured case had a halogen, a precursor or a large ligand, or was on Mo or a silicide.", "A random 162 steps were searched again on PET-MAD alone, about three times as hard and from another seed. In rev-vdW-DF2 its top was over 0.1 eV lower (about 14% of a typical barrier) in 24, and that much higher in 11. Only 10 of the lower ones were converged saddles that lead to the products, and those were at most 0.5 eV lower.", "As a test of the program alone, VASP made r²SCAN+rVV10 single points on the same structures for 1099 steps of smaller fragments without spin. Its barriers differed from our DFT code's by a mean 0.004 eV (0.6% of their mean size), and by at most 0.03."], "outcome": "The top is a saddle that was converged on DFT's forces, with a negative curvature along its mode. DFT relaxations from its two sides gave the structures before and after it. Those could stop at 0.05 eV/Å, so either may be a shelf and no true minimum.", "top_above_the_reactants_eV": {"rev-vdW-DF2": 0.26, "r²SCAN+rVV10": 0.26, "optB88-vdW": 0.3, "RPBE": 0.29, "range": "0.04 eV, 14% of their mean size (0.04 eV without RPBE)"}, "reaction_energy_eV": {"rev-vdW-DF2": -0.49, "r²SCAN+rVV10": -0.56, "optB88-vdW": -0.47, "RPBE": -0.48, "range": "0.09 eV, 18% of their mean size (0.09 eV without RPBE)", "signs": "agree"}, "rates": {"about": "By transition-state theory, at kT/h over the highest in free energy of the top and the two sides, with no tunnelling, diffusion or count of equivalent paths. Where two fragments meet, a constant is per site, and is to be multiplied by both coverages. The adsorbate's atoms vibrate harmonically on a rigid slab, with imaginary modes and those under 50 cm⁻¹ raised to that, which understates the entropy of what is loosely bound.", "°C": [200, 300, 400], "forward": {"rev-vdW-DF2_zero_point_change_to_the_top_eV": -0.1, "rev-vdW-DF2_prefactor_over_the_top_at_300_°C_per_s": "6.8e+12", "log10_rate_constant_per_s": {"rev-vdW-DF2": [11.0, 11.4, 11.6], "r²SCAN+rVV10": [11.0, 11.4, 11.6], "optB88-vdW": [10.6, 11.0, 11.4], "RPBE": [10.7, 11.1, 11.4], "range": [0.4, 0.4, 0.2], "range_without_RPBE": [0.4, 0.4, 0.2]}}, "backward": {"rev-vdW-DF2_zero_point_change_to_the_top_eV": 0.0, "rev-vdW-DF2_prefactor_over_the_top_at_300_°C_per_s": "6.0e+12", "log10_rate_constant_per_s": {"rev-vdW-DF2": [4.6, 6.1, 7.1], "r²SCAN+rVV10": [4.0, 5.5, 6.6], "optB88-vdW": [4.5, 6.0, 7.0], "RPBE": [4.5, 5.9, 7.0], "range": [0.6, 0.6, 0.5], "range_without_RPBE": [0.6, 0.6, 0.5]}}}, "in_rev-vdW-DF2": {"apart": {"CH2C*": "C to 3 Ru; C to 2 Ru", "CHC*": "C to 3 Ru; C to 2 Ru", "H*": "H to 2 Ru"}, "along_the_path": {"before": {"eV_against_the_top_on_the_structures_mesh": -0.26, "parting_C2–H3_Å": 1.15, "bonded": "C to 3 Ru; C to 2 Ru"}, "top": {"eV_against_the_top_on_the_structures_mesh": 0.0, "parting_C2–H3_Å": 1.6, "bonded": "C to 3 Ru; C to 2 Ru; H to 1 Ru"}, "after": {"eV_against_the_top_on_the_structures_mesh": -0.74, "parting_C2–H3_Å": 2.97, "bonded": "C to 3 Ru; C to 2 Ru; H to 2 Ru"}}, "at_the_top": {"bonds_to_the_slab_Å": {"C1–Ru(s)": [2.03, 2.04, 2.05], "C2–Ru(s)": [2.13, 2.23], "H3–Ru(s)": [1.67]}, "own_bonds_Å": {"C1–C2": 1.44, "C2–H4": 1.1}, "bader_charge_e": -0.77, "bader_charges_e": {"C1": -0.49, "C2": -0.27, "H3": -0.07, "H4": 0.07}, "work_function_eV": {"clean": 4.87, "with_it": 4.79}, "d_band_centre_of_the_bonded_atoms_when_clean_eV": -1.45, "largest_move_of_a_slab_atom_Å": 0.14, "wavenumbers_cm-1": "834i 269 359 394 436 493 592 823 1029 1109 1773 2955", "structure_Å": "C1 0.00 0.00 -0.06; C2 1.13 0.03 0.84; H3 1.40 1.56 1.25; H4 0.98 -0.24 1.90; Ru(s) 0.16 1.43 -1.51; Ru(s) 0.46 -1.39 -1.50; Ru(s) -1.93 -0.23 -0.63; Ru(s) 2.42 1.61 -0.07; Ru(s) 2.70 -1.05 -0.10"}}, "run_times": ["a search for a fragment's poses with the learned potential PET-MAD (84 atoms): 197 s on 16 vCPUs (AMD EPYC).", "a search for a step's saddles with the learned potential PET-MAD (84 atoms): 600 s on 16 vCPUs (Intel Xeon).", "rev-vdW-DF2 search for a saddle and its ends in our DFT code, with the learned potential PET-MAD choosing the steps (84 atoms): 549 s on 16 vCPUs (AMD EPYC).", "rev-vdW-DF2 relaxation of a slab in our DFT code (80 atoms): 45 s on 16 vCPUs (AMD EPYC).", "rev-vdW-DF2 single point on a slab in our DFT code, with a search for lower electronic states, 3 runs (80 to 84 atoms): 29 to 1,234 s each on 16 vCPUs (AMD EPYC, Intel Xeon).", "r²SCAN+rVV10 single point on a slab in our DFT code, with a search for lower electronic states, 2 runs (80 to 84 atoms): 156 to 183 s each on 16 vCPUs (AMD EPYC).", "optB88-vdW single point on a slab in our DFT code, with a search for lower electronic states, 2 runs (80 to 84 atoms): 54 to 70 s each on 16 vCPUs (AMD EPYC).", "RPBE single point on a slab in our DFT code, with a search for lower electronic states, 2 runs (80 to 84 atoms): 37 to 59 s each on 16 vCPUs (AMD EPYC).", "searches for saddles and their ends with a learned potential, and not DFT (84 atoms): 14 s on one shared H100.", "rev-vdW-DF2 force constants of an adsorbate by finite differences in our DFT code (84 atoms): 534 s on 16 vCPUs (AMD EPYC)."]}